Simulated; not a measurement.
{"formula": "Cs3Sc2CrSe6", "space_group": "C2/m", "property": "Bader charges", "method": {"name": "r²SCAN+rVV10, with Bader's analysis of the density", "program": "our DFT code", "known_error": "In our tests on over 100 crystals, our DFT code's and VASP's mean charges of an element differed by 0.01 e in the median, and by about 0.3 e at most, in perchlorates, where our DFT code's match a calculation with all the electrons."}, "notes": ["A Bader charge is not an oxidation state: in a salt it's usually smaller, and in an alloy it also counts how the atoms share the space.", "Our own script averages the atoms' charges, and gives any maximum of the density on a bond between two like atoms of a non-metal or metalloid to those atoms.", "The remaining notes are on the crystal's structure and ground state.", "Without a U, the gap in r²SCAN+rVV10 of a compound with moments on an open d shell can be several times too narrow.", "r²SCAN+rVV10 can choose the wrong magnetic order, or give one to a crystal that really has none."], "caution": "The crystal's structure or ground state is in some doubt; see the notes after the results.", "values": {"mean_charges_e": {"Cs": 0.76, "Sc": 1.82, "Cr": 1.31, "Se": -1.2}, "mean_basin_volumes_Å3": {"Cs": 33.9, "Sc": 11.0, "Cr": 11.4, "Se": 33.1}}, "structure": {"cell": {"a": 6.858, "b": 11.884, "c": 8.5, "beta": 105.65}, "sites": [["Cs", "2a", 0, 0, 0], ["Cs", "4g", 0, 0.3296, 0], ["Sc", "4h", 0, 0.1664, 0.5], ["Cr", "2d", 0, 0.5, 0.5], ["Se", "4i", 0.2381, 0, 0.6753], ["Se", "8j", 0.2181, 0.3398, 0.6735]], "relaxed_in": "r²SCAN+rVV10", "starting_structure": "a calculated one from the Alexandria database"}, "ground_state": {"method": "r²SCAN+rVV10", "program": "our DFT code", "energy_above_hull_meV_per_atom": 24, "magnetic_order": "ferromagnetic", "kind_of_order_is_decided_in_this_method": false}, "notes_on_the_results": {"notes": ["The remaining notes are on the crystal's structure and ground state.", "The magnetic order is undecided, since the lowest states are too close to rank with confidence.", "The gap depends on the order: in r²SCAN+rVV10 and on the same k-points, another state, with opposed spins and no net moment, has a gap that is 0.09 eV wider."]}, "run_times": {"this_property": ["Our DFT code, r²SCAN+rVV10 single point with Bader charges (12 atoms, 144 k-points, spin-polarised): 62 s on 16 vCPUs (Intel Xeon)."]}}